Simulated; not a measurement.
{"formula": "Mg2AgAuAs2", "space_group": "Pm", "property": "Bader charges", "method": {"name": "r²SCAN, with Bader's analysis of the density", "program": "our DFT code", "known_error": "In our tests on over 100 crystals, our DFT code's and VASP's mean charges of an element differed by 0.01 e in the median, and by about 0.3 e at most, in perchlorates, where our DFT code's match a calculation with all the electrons."}, "notes": ["Sites are numbered by element in the order of the structure's list, and are given only where an element's atoms differ by 0.05 e or more.", "A Bader charge is not an oxidation state: in a salt it's usually smaller, and in an alloy it also counts how the atoms share the space.", "Our own script averages the atoms' charges, and gives any maximum of the density on a bond between two like atoms of a non-metal or metalloid to those atoms.", "Electrons between the atoms, as in an electride, count as an atom's unless the density has a maximum there.", "The values leave out spin–orbit coupling."], "caution": "The crystal's structure or ground state is in some doubt; see the notes after the results.", "values": {"mean_charges_e": {"Mg": 1.64, "Ag": -0.65, "Au": -1.15, "As": -0.74}, "charges_of_unlike_sites_e": {"As1": -0.75, "As2": -0.85, "As3": -0.63, "As4": -0.74, "As5": -0.51, "As6": -0.73, "As7": -0.86, "As8": -0.86}, "mean_basin_volumes_Å3": {"Mg": 6.4, "Ag": 23.9, "Au": 28.1, "As": 27.8}}, "structure": {"cell": {"a": 7.615, "b": 4.412, "c": 14.589, "beta": 100.21}, "sites": [["Mg", "1a", 0, 0, 0], ["Mg", "1a", 0.2472, 0, 0.7512], ["Mg", "1a", 0.4955, 0, 0.4989], ["Mg", "1a", 0.7488, 0, 0.2509], ["Mg", "1b", 0.0053, 0.5, 0.5034], ["Mg", "1b", 0.2516, 0.5, 0.253], ["Mg", "1b", 0.5012, 0.5, 0.9991], ["Mg", "1b", 0.7549, 0.5, 0.7521], ["Ag", "1a", 0.063, 0, 0.1888], ["Ag", "1a", 0.5629, 0, 0.6884], ["Ag", "1a", 0.8134, 0, 0.4396], ["Ag", "1b", 0.5621, 0.5, 0.188], ["Au", "1a", 0.3134, 0, 0.9386], ["Au", "1b", 0.0646, 0.5, 0.6895], ["Au", "1b", 0.3129, 0.5, 0.439], ["Au", "1b", 0.8142, 0.5, 0.9387], ["As", "1a", 0.123, 0, 0.376], ["As", "1a", 0.3755, 0, 0.1275], ["As", "1a", 0.6256, 0, 0.8752], ["As", "1a", 0.8737, 0, 0.6261], ["As", "1b", 0.127, 0.5, 0.8769], ["As", "1b", 0.3795, 0.5, 0.6278], ["As", "1b", 0.6291, 0.5, 0.3764], ["As", "1b", 0.8765, 0.5, 0.1278]], "relaxed_in": "r²SCAN", "starting_structure": "a calculated one from the Open Quantum Materials Database"}, "ground_state": {"method": "r²SCAN", "program": "our DFT code", "energy_above_hull_meV_per_atom": 126, "magnetic_order": "none"}, "notes_on_the_results": {"notes": ["The remaining notes are on the crystal's structure and ground state.", "The ground state's bands, in r²SCAN, touch or overlap only slightly, and that functional can close a real gap."]}, "run_times": {"this_property": ["Our DFT code, r²SCAN single point with Bader charges (24 atoms, 210 k-points): 1.9 min on 16 vCPUs (Intel Xeon)."]}}